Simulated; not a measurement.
{"formula": "Fe4S5", "space_group": "P4/n", "property": "band gap", "method": {"name": "HSE06, without phonons or spin–orbit coupling", "program": "dft", "known_error": "In our tests on 44 magnetic insulators of 3d metals, HSE06 missed the measured gap, mostly an edge of absorption, by 0.7 eV on average, and was usually too wide."}, "notes": ["Whether the gap is direct is judged in the zone of the magnetic cell, which is twice as large as the crystal's primitive cell and folds its bands.", "HSE06 can open a false gap in a magnetic chalcogenide, pnictide or intermetallic compound of V, Cr, Fe, Co or Ni that is really a metal, or make a real gap far too wide: in one of our tests three times the measured one.", "The remaining notes are on the crystal's structure and ground state.", "r²SCAN's large moments can open a gap in a chalcogenide or pnictide of Fe, Co or Ni that is really a metal, as FeSe is, though a real gap may also be over twice as wide.", "r²SCAN+rVV10 can choose the wrong magnetic order, or give one to a crystal that really has none."], "caution": "The crystal's structure or ground state is in some doubt; see the notes after the results.", "structure": {"origin_choice": 2, "cell": {"a": 8.296, "c": 5.254}, "sites": [["Fe", "8g", 0.0406, 0.1562, 0.0148], ["S", "2c", 0.25, 0.25, 0.7689], ["S", "8g", 0.0449, 0.6356, 0.7435]], "relaxed_in": "r²SCAN+rVV10", "starting_structure": "a calculated one from the Alexandria database"}, "values": {"band_gap_eV": 2.33, "gap_type": "indirect, but nearly direct", "least_direct_gap_eV": 2.36}, "ground_state": {"method": "r²SCAN+rVV10", "program": "dft", "energy_above_hull_meV_per_atom": 7, "band_gap_eV": 0.93, "magnetic_order": "antiferromagnetic"}, "notes_on_the_results": {"notes": ["The remaining notes are on the crystal's structure and ground state.", "Only estimates put some other structures of this formula higher, so one may still be lower. They rest on stored DFT results in the DFT code's r²SCAN, shifted by a fit to the scale of the DFT code's r²SCAN+rVV10. Only the shift depends on structures that a learned potential relaxed.", "In its magnetic order, a distortion strains the crystal by up to 1.6% and shifts atoms by up to 0.05 Å, which is averaged out in the structure that is given."]}, "run_times": {"this_property": ["HSE06 single point with band energies (36 atoms, 12 k-points, bands at 6 k-points, spin-polarised): 88 s on 32 vCPUs (AMD EPYC)."]}}